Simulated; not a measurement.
{"formula": "SrIr3Ga4", "space_group": "P4/mmm", "property": "optical response and colour of a metal", "method": {"name": "r²SCAN", "program": "dft", "known_error": "In our tests on 21 metals, its reflectance near 633 nm missed the measured one by 4 percentage points in the median, but by 19 to 28 in copper, TiN and AuAl₂, and in an earlier test by 38 in VN."}, "notes": ["The spectrum is that of independent particles, without local fields or spin–orbit coupling. The free electrons' damping isn't calculated, but taken as 0.1 eV. The transitions between bands are smeared by 0.1 eV, and their lifetimes, which would smooth peaks and dips, are left out.", "A reflectance is a flat surface's at normal incidence, and the colour is that of its mirror reflection in daylight. They and ε are means over polarisations. The film is free-standing and has that mean ε, and the sunlight is AM1.5G. The sphere is far smaller than the wavelength, and a value for a range is a mean over photon energy.", "The lowest plasmon is taken as the first energy at which ε₁ rises through zero with an ε₂ under 2, or under 5 if that zero is sharp. The strongest peak of energy loss can lie far higher. Over 8 eV ε₁ often grazes zero, so the plasmon can be many eV wide, and another zero could have counted. Its energy hasn't been tested against measurement."], "structure": {"cell": {"a": 4.253, "c": 8.132}, "sites": [["Sr", "1a", 0, 0, 0], ["Ir", "1b", 0, 0, 0.5], ["Ir", "2h", 0.5, 0.5, 0.1523], ["Ga", "4i", 0, 0.5, 0.3256]], "relaxed_in": "r²SCAN", "starting_structure": "a calculated one from the Alexandria database"}, "values": {"unscreened_plasma_energy_of_free_electrons_eV": 4.46, "least_unscreened_plasma_energy_over_polarisations_eV": 4.26, "polarisation_of_plasmon_and_onset": "none, as they are those of the mean ε", "lowest_plasmon_eV": 14.65, "interband_onset_eV": null, "reflectance_percent": {"450 nm": 56, "550 nm": 55, "633 nm": 57, "650 nm": 58}, "permittivity_at_633_nm": {"ε1": -3.2, "ε2": 19}, "interband_ε2": {"0.5 eV": 79, "0.75 eV": 47, "1 eV": 33, "1.25 eV": 22, "1.5 eV": 22, "2 eV": 19, "3 eV": 12, "5 eV": 5.9}, "plasmonic_quality_−ε1/ε2_at_633_nm": 0.17, "colour_CIELAB": {"L*": 80, "a*": 1, "b*": 1, "C*": 1}, "sunlight_absorbed_by_an_opaque_piece_percent": 39, "daylight_through_a_10_nm_film_percent": 24, "width_of_hyperbolic_range_eV": 0.0, "absorption_of_a_small_sphere_in_water_um2_per_um3": {"400 to 700 nm": 17, "700 to 1350 nm": 5.8}, "mean_interband_ε2_from_800_to_2500_nm": 37}, "ground_state": {"method": "r²SCAN", "program": "dft", "energy_above_hull_meV_per_atom": 99, "magnetic_order": "none"}, "notes_on_the_results": {"notes": ["The free electrons' plasma energy is 4.46 eV (4.6 across c and 4.3 along c). The mean ε₁ first rises through zero at 5.96 eV, but with an ε₂ of 4.6 that is too damped to count as a plasmon. With such a loss a zero counts only if its width is under a fifth of its energy, and this one's width is 5.88 eV. The lowest zero that is sharp, or has little loss, is the plasmon at 14.65 eV.", "The mean ε₂ of the transitions between bands is already over 1 at 0.3 eV, the lowest energy that is looked at, so no onset is given. A clear window, in which it stays under 1 just above the plasmon, is looked for only where the plasmon lies under 5 eV.", "At 633 nm, by axis, ε is 1.0 + 20i across c and −12 + 19i along c. Depending on the polarisation, it reflects 53% across c and 67% along c, a contrast of 14 points.", "The absorption of a small sphere of it in water has no strong, clear peak between 0.5 and 5 eV, but rises to 81 μm² per μm³ by 5 eV. The sphere's plasmon needs ε₁ near −3.5 and a small ε₂.", "From 1.44 eV to 2.20 eV, ε₁ is negative for one polarisation and positive for another, and that is the widest of several such stretches. But to count as hyperbolic it has to be larger in size than ε₂ in both, and no such range is 0.05 eV wide. Within that stretch it comes nearest at 1.68 eV, where ε is 2.2 + 20i across c and −11 + 27i along c."]}, "run_times": {"this_property": ["r²SCAN single point with independent-particle optics (8 atoms, 392 k-points, 196-point k-mesh for the optics, 123 bands, k·p interpolation between the k-points): 72 s on 4 vCPUs (AMD EPYC)."]}}